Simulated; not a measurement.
{"formula": "Fe4Ni5", "space_group": "Immm", "property": "electric field gradients and quadrupole couplings", "method": {"name": "r²SCAN", "program": "our DFT code", "known_error": "In our tests on 74 crystals, none a known magnet or with a U, 83 quadrupole couplings lay typically 10% from the measured ones, but small ones can be far off, and in four salts with nearly degenerate d orbitals Fe's Mössbauer splittings were mostly 1.6 to 3 times too large."}, "notes": ["The gradients are for atoms at rest. Vzz is the tensor's principal value of largest size. A coupling is the size of eQVzz/h, for the isotope's tabulated quadrupole moment Q (Stone, IAEA, INDC(NDS)-0833, 2021). A site's number counts its element's sites in the structure's order.", "The gradients are those of the magnetic state, whose order, uneven filling of the orbitals or slight distortion can give a site a gradient or an asymmetry that the structure's symmetry forbids. Where it makes a site's atoms differ, the largest is given. An NQR line leaves out the hyperfine field of that order, which would split it.", "The remaining notes are on the crystal's structure and ground state.", "r²SCAN puts the magnetic metals Cr, Fe and Co too low in energy beside many of their compounds, so one that has been made can seem unstable, most of all where that element is among its competing phases.", "r²SCAN can give a metal moments that are too large, or that the real one lacks, and can choose the wrong order."], "caution": "Some of these results are doubtful; see the notes after them.", "structure": {"cell": {"a": 2.599, "b": 8.678, "c": 8.961}, "sites": [["Fe", "8l", 0, 0.3461, 0.318], ["Ni", "2a", 0, 0, 0], ["Ni", "4g", 0, 0.3004, 0], ["Ni", "4i", 0, 0, 0.3625]], "relaxed_in": "r²SCAN", "starting_structure": "a calculated one from the Alexandria database"}, "values": {"sites": {"Fe": {"Vzz_1e21_V_per_m2": 0.91, "asymmetry": 0.51}, "Ni1": {"Vzz_1e21_V_per_m2": -2.68, "asymmetry": 0.81, "Vzz_axis": "along c", "isotope": "61Ni", "quadrupole_coupling_size_MHz": 10.5, "highest_NQR_line_MHz": 5.8}, "Ni2": {"Vzz_1e21_V_per_m2": 1.11, "asymmetry": 0.26, "Vzz_axis": "along a (towards a neighbouring Ni)", "isotope": "61Ni", "quadrupole_coupling_size_MHz": 4.33, "highest_NQR_line_MHz": 2.19}, "Ni3": {"Vzz_1e21_V_per_m2": 1.87, "asymmetry": 0.71, "Vzz_axis": "along a (towards a neighbouring Ni)", "isotope": "61Ni", "quadrupole_coupling_size_MHz": 7.32, "highest_NQR_line_MHz": 3.95}}}, "ground_state": {"method": "r²SCAN", "program": "our DFT code", "energy_above_hull_meV_per_atom": 88, "magnetic_order": "ferromagnetic"}, "notes_on_the_results": {"notes": ["By Löwdin's projections, Ni1's d orbitals hold 8.80 electrons, and dxy + dx²−y² − (dxz + dyz)/2 − dz² is −0.10, with z along the axis of Vzz; Ni2's d orbitals hold 8.81 electrons, and dxy + dx²−y² − (dxz + dyz)/2 − dz² is +0.04, with z along the axis of Vzz; Ni3's d orbitals hold 8.83 electrons, and dxy + dx²−y² − (dxz + dyz)/2 − dz² is +0.06, with z along the axis of Vzz. These counts move charge from anions to cations, so they compare only between sites with like neighbours, and to about 0.03 electron. A positive imbalance makes Vzz more positive, but uneven p orbitals, which aren't counted, often outweigh it.", "The gradient at Ni1, Ni2 and Ni3 is less sure than the known error says. In our repeats of gradients over 0.3 × 10²¹ V/m² that passed our other checks, our DFT code's and VASP's sizes differed by over a quarter at 17 of 48 sites of Ni and 12 of 44 of Ir, against 4% of all others.", "At Fe, a coarser mesh of k-points may change the gradient by up to a quarter, or by 0.04 × 10²¹ V/m² where it is small.", "Where the asymmetry is near 1, Vzz's sign and axis say little.", "The remaining notes are on the crystal's structure and ground state.", "Another structure of this formula, one from Alexandria in space group I4/mmm, lies 58 meV per atom below the crystal."]}, "run_times": {"this_property": ["Our DFT code, r²SCAN single point with electric field gradients, 2 runs (9 atoms, spin-polarised): 73 s (1,920 k-points) and 2.5 min (3,993 k-points) on 16 vCPUs (AMD EPYC).", "Our DFT code, r²SCAN single point (9 atoms, 1,029 k-points, spin-polarised): 49 s on 16 vCPUs (AMD EPYC).", "Together these used 72 vCPU-minutes."]}}